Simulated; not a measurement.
{"formula": "C11H11ClFeSi", "space_group": "Cc", "property": "spin–orbit splittings at the band edges", "method": {"name": "r²SCAN with spin–orbit coupling", "program": "dft", "known_error": "In our tests on 11 semiconductors with no atom heavier than tellurium, r²SCAN's split-off energies were typically 5% under the measured ones (in Carrier and Wei, arXiv:cond-mat/0403409), while its gaps are usually too narrow, and its spin splittings have had only one test against measurement (Sakano et al., arXiv:1205.3005)."}, "notes": ["The bands, and so the gap, were made self-consistent with spin–orbit coupling, with no atom moved.", "Coordinates of k are in the reciprocal axes of the conventional cell.", "The remaining notes are on the crystal's structure and ground state.", "In a crystal of molecules, the gap in r²SCAN+rVV10 was typically 35 to 45% narrower than by G₀W₀ in our tests."], "values": {"r²SCAN_gap_without_the_coupling_eV": 3.21, "r²SCAN_gap_with_the_coupling_eV": 3.19, "valence_top_at": "near k = (0, 0.33, 0)", "conduction_bottom_at": "near k = (0, 0.17, 0)", "valence_spin_splitting_meV": 19, "conduction_spin_splitting_meV": 13, "conduction_spin_splitting_coefficient_α_eV_Å": 0.07}, "structure": {"cell": {"a": 13.299, "b": 10.028, "c": 7.707, "beta": 95.12}, "sites": [["Fe", "4a", 0.001, 0.2278, -0.0017], ["Si", "4a", 0.1769, 0.2133, 0.8642], ["C", "4a", 0.0112, 0.0399, 0.911], ["C", "4a", 0.0154, 0.2783, 0.2582], ["C", "4a", 0.0523, 0.1348, 0.7948], ["C", "4a", 0.0645, 0.4089, 0.0338], ["C", "4a", 0.1062, 0.2234, 0.203], ["C", "4a", 0.1387, 0.3029, 0.0612], ["C", "4a", 0.2298, 0.318, 0.6985], ["C", "4a", 0.3814, 0.3173, 0.3184], ["C", "4a", 0.4075, 0.4304, 0.4254], ["C", "4a", 0.4691, 0.2773, 0.2379], ["C", "4a", 0.4895, 0.1073, 0.6539], ["H", "4a", 0.054, 0.0358, 0.485], ["H", "4a", 0.0633, 0.484, 0.933], ["H", "4a", 0.1421, 0.1323, 0.2512], ["H", "4a", 0.2371, 0.2603, 0.58], ["H", "4a", 0.181, 0.4038, 0.6658], ["H", "4a", 0.3045, 0.3553, 0.7451], ["H", "4a", 0.3083, 0.2701, 0.2998], ["H", "4a", 0.3582, 0.4837, 0.5053], ["H", "4a", 0.4245, 0.0444, 0.6649], ["H", "4a", 0.4738, 0.1908, 0.1552], ["H", "4a", 0.4729, 0.2608, 0.8598], ["Cl", "4a", 0.2779, 0.0621, 0.944]], "relaxed_in": "r²SCAN+rVV10", "starting_structure": "a measured one from the Crystallography Open Database"}, "ground_state": {"method": "r²SCAN+rVV10", "program": "dft", "energy_above_hull_meV_per_atom": 192, "magnetic_order": "none"}, "notes_on_the_results": {"notes": ["Without the coupling, the valence edge at the zone-boundary point k = (1, 0, 0) has three levels within 69 meV. With it, the second pair of levels there lies 33 meV lower than the first, and the third 94 meV lower. The closest fit to one threefold level has a split-off energy of 59 meV. That doesn't count as a value, since without the coupling another level lies only 47 meV beyond them, and may be among those pairs.", "Without the coupling, the conduction edge isn't a threefold level that lies clear of the other bands, so it gets no split-off energy.", "Spins at the valence edge: the band's two branches lie 19 meV apart, with their spins roughly along [1 0 3]. The edge is a valley away from the k-points at which time reversal makes them meet, so it has no linear coefficient.", "Spins at the conduction edge: the band's two branches lie 13 meV apart. The edge lies 0.104 Å⁻¹ from Γ, where time reversal makes them meet, and 2.7 meV lower than the band there. Near Γ they part by 2αk, with a linear coefficient α of 0.07 eV Å along [0 1 0], under 0.05 along [3 0 1], and next to nothing at right angles to both. The spins keep mostly to one axis, roughly along [1 0 3]. Their component along it makes up 94% of their squared length, with each direction of k weighted by its splitting squared. But the spin–orbit field that splits the branches keeps less to one axis than the spins do, since they follow it more fully along some axes than along others. The field's share, which is the largest α² over the sum of α² along α's three principal axes, is 90%, and counts as the overall share. Rashba's pattern makes up 64% of the spins' squared length, with the same weights."]}, "run_times": {"this_property": ["r²SCAN single point, 2 runs (50 atoms): 5 s (24 k-points) and 13 s (80 k-points) on 16 vCPUs (AMD EPYC).", "r²SCAN single point with band energies, 2 runs (50 atoms, 24 k-points): 16 s (bands at 29 k-points) and 37 s (bands at 65 k-points) on 16 vCPUs.", "r²SCAN+SOC single point with band energies (50 atoms, 24 k-points, with a search for the band edges over many further k-points): 78 s on 16 vCPUs (AMD EPYC).", "Together these used 40 vCPU-minutes."]}}